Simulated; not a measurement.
{"formula": "CuBO2", "space_group": "I-42d", "property": "orbital make-up of the electronic states", "method": {"name": "r²SCAN, with Löwdin's projections of the states", "program": "our DFT code", "known_error": "In our tests on 61 crystals, our DFT code and VASP agreed within 0.05 eV on a centre and 1 point on a share nine times in ten, but another choice of orbitals often changes a share by 10 to 60% of itself, and typically moves a centre by 0.1 eV, or by 0.3 for an early metal's d and 0.7 for a metal's p."}, "notes": ["Our DFT code projects the states on free atoms' orbitals, made orthogonal by Löwdin's method, and our own script averages over energy, so counts and shares are approximate.", "A shell's centre is the mean energy of the middle 80% of its filled states, over all its element's atoms, and its marks are the means around their 10% and 90% points. Its count includes its share of the bonds, so a formally empty shell has one too.", "Energies are from the valence-band top, and states are counted down to −12 eV. A shell may have gaps between its marks, so its centre is a mean and needn't be a level. Weight in a distant band can pull a mark far out, and the centre too.", "The shares of the highest filled and the lowest empty state are means over any states that are degenerate with them. Those within 0.3 eV can differ, since a flatter band nearby can outweigh that state.", "The remaining notes are on the crystal's structure and ground state.", "r²SCAN binds monovalent Cu in oxides too weakly against divalent Cu and the metal, by about 0.1 eV for each Cu atom in our test against measurement. So it makes Cu₂O unstable against CuO and Cu, though the real one is stable.", "r²SCAN puts Cu's and Ag's filled d levels too high, so such a compound's gap is typically 0.8 to 1.5 eV too narrow, and can close."], "caution": "Some of these results are doubtful; see the notes after them.", "structure": {"cell": {"a": 4.326, "c": 6.856}, "sites": [["Cu", "4a", 0, 0, 0], ["B", "4b", 0, 0, 0.5], ["O", "8d", 0.3695, 0.25, 0.125]], "relaxed_in": "r²SCAN", "starting_structure": "a guess, made by putting other elements into a known structure and scaling its cell"}, "values": {"filled_shells": {"Cu 3d": {"electrons_per_atom": 9.9, "centre_eV": -0.99, "lower_mark_eV": -2.5, "upper_mark_eV": -0.2}, "B 2p": {"electrons_per_atom": 1.1, "centre_eV": -9.09, "lower_mark_eV": -10.8, "upper_mark_eV": -5.5}, "O 2p": {"electrons_per_atom": 4.8, "centre_eV": -6.55, "lower_mark_eV": -10.2, "upper_mark_eV": -3.6}}, "shares_within_0.3_eV_of_the_valence_band_top_percent": {"Cu 3d": 85, "O 2p": 13, "B 2p": 1, "the rest": 2}, "shares_within_0.3_eV_of_the_conduction_band_bottom_percent": {"O 2p": 11, "Cu 3d": 6, "the rest": 82}, "shares_of_the_highest_filled_state_percent": {"Cu 3d": 83, "O 2p": 16, "B 2p": 1, "the rest": 1}, "shares_of_the_lowest_empty_state_percent": {"O 2p": 9, "Cu 3d": 7, "the rest": 84}}, "ground_state": {"method": "r²SCAN", "program": "our DFT code", "energy_above_hull_meV_per_atom": 232, "magnetic_order": "none"}, "notes_on_the_results": {"notes": ["What a shell has below the lowest energy that is counted, as in the 2s bands of N, O and F, is left out, so its count can be short. That limit may run through a band here, so the marks and centres of B 2p and O 2p may depend on it.", "The rest of the states lies in shells that aren't named, such as most elements' outer s, or in no orbital, as between the atoms. At the conduction-band bottom it is so large that the named shells are a poor description. Most metals' empty p shells aren't projected on, so their neighbours' counts and shares take in part of that weight."]}, "run_times": {"this_property": ["Our DFT code, r²SCAN single point with density of states (8 atoms, 8×8×8 k-mesh, 16×16×16 k-mesh for the density of states): 20 s on 16 vCPUs (Intel Xeon)."]}}